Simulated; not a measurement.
{"formula": "RuAl", "space_group": "Pm-3m", "property": "dilute substitutional solute", "of": {"solute": "Mn"}, "method": {"name": "r²SCAN supercell, relaxed in a fixed cell and corrected for its strain", "program": "dft", "known_error": "In pure non-magnetic metals, plain r²SCAN missed 22 measured heats of solution by 0.13 eV on average and up to 0.5, 32 changes of volume by 0.6 Å³ and up to 3.8, with transition metals' the worst, and 18 bindings with a vacancy by 0.07 eV and up to 0.2, and all three heats at saturation were 0.3 to 0.7 eV too high; no compound was checked."}, "notes": ["One atom of Mn took the place of one of Al or Ru in a supercell of 64 atoms that repeats every 10.3 Å, and the atoms were relaxed in the fixed cell. Each of two unlike sites was calculated.", "No site between the atoms was calculated. Each relaxation kept its starting symmetry, so a lower form with less would have been missed. Zero-point motion and the entropy of vibrations are left out."], "structure": {"cell": {"a": 2.982}, "sites": [["Ru", "1a", 0, 0, 0], ["Al", "1b", 0.5, 0.5, 0.5]], "relaxed_in": "r²SCAN", "starting_structure": "a measured one from the Crystallography Open Database"}, "values": {"replaces": "Al", "heat_of_solution_from_its_element_eV": -0.46, "chemical_potential_of_the_replaced_atom_for_that_heat_from_its_element_eV": -1.42, "heat_of_solution_at_saturation_eV": 0.14, "change_of_volume_Å3_per_solute_atom": -0.2, "solute_moment_μB": 3.0}, "ground_state": {"method": "r²SCAN", "program": "dft", "energy_above_hull_meV_per_atom": 0, "magnetic_order": "none"}, "notes_on_the_results": {"notes": ["Its heat of solution on Al is −0.46 eV, counted from antiferromagnetic δ-Mn (space group Im-3m, lower in r²SCAN than its usual form), so dissolving it gives off heat. That is for the growth of the host that favours the solute most, with a chemical potential, counted from the element at 0 K, of −1.42 eV for Al, in equilibrium with elemental Ru. It would be −0.37 eV on Ru, in the growth that favours each. At saturation the heat on Al is 0.14 eV, with chemical potentials, counted from the elements at 0 K, of −0.60 eV for Mn and −1.42 eV for Al, in equilibrium with solid MnRu₄Al₃ (structure by analogy). The higher that is, the less dissolves.", "Relaxing moves the nearest atoms: 8 Ru by 0.02 Å inwards on average; 6 Al by under 0.01 Å on average. By the cell's stress and the host's bulk modulus, each atom of Mn would hardly change the crystal's volume, by −0.2 Å³. The Mn has a moment of 3.04 μB. A real solute's may fluctuate or be screened, which this calculation can't show, and its size and heat depend on it.", "The whole cell has a net moment of 2.2 μB."]}, "run_times": {"this_property": ["Choice of a supercell: 3 s on 16 vCPUs (AMD EPYC).", "r²SCAN single point, 3 runs (2 atoms, 6,912 k-points): 5 to 6 s each on 4 vCPUs (AMD EPYC), summing to 16 s.", "r²SCAN single point, 4 runs (64 atoms, spin-polarised): from 23 s (3×3×3 k-mesh) to 59 s (6×6×6 k-mesh) on 16 vCPUs (AMD EPYC), summing to 2.7 min.", "r²SCAN relaxation in a fixed cell, 6 runs (64 atoms, 3×3×3 k-mesh): from 13 s (3 steps) to 31 s (spin-polarised, 4 steps) on 16 vCPUs (AMD EPYC), summing to 2.0 min.", "Together these used 78 vCPU-minutes.", "Its runs, timed or not, include those on the perfect crystal, but not any shared ones behind its elements' energies and its competing phases."]}}